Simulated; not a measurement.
{"formula": "Ti2Ga", "space_group": "P6_3/mmc", "property": "relaxed structure and ground state", "method": {"name": "rev-vdW-DF2", "program": "VASP 6.6.1", "in_general": "The crystal is relaxed with density functional theory in VASP, a plane-wave PAW code, using rev-vdW-DF2, a nonlocal van der Waals functional, with spin. DFT starts from a learned potential's guess (PET-MAD or PET-OMat) where that lies near the starting structure, and from the starting structure too where the guess goes far. A few collinear magnetic orders are tried wherever a moment survives, and the relaxation keeps the starting symmetry unless such an order lowers it. All this is at 0 K, for perfectly ordered crystals, without zero-point energy, spin–orbit coupling or a Hubbard U. VASP gives the energies, forces and stresses, and our own optimiser moves the atoms and the cell, with the stress corrected for the finite cutoff."}, "values": {"volume_Å3_per_atom": 15.85, "density_g_per_cm3": 5.78, "formation_energy_eV_per_atom": -0.408, "band_gap_eV": 0.0, "magnetic_order": "none"}, "structure": {"cell": {"a": 4.504, "c": 5.414}, "sites": [["Ti", "2a", 0, 0, 0], ["Ti", "2c", "1/3", "2/3", 0.25], ["Ga", "2d", "1/3", "2/3", 0.75]], "relaxed_in": "rev-vdW-DF2", "starting_structure": "a measured one from the Crystallography Open Database", "before_relaxation": {"space_group": "P6_3/mmc", "cell": {"a": 4.51, "c": 5.5}, "sites": [["Ti", "2a", 0, 0, 0], ["Ti", "2c", "1/3", "2/3", 0.25], ["Ga", "2d", "1/3", "2/3", 0.75]]}}, "measured": ["Measured at an unlisted temperature: a = 4.510 Å and c = 5.500 Å (Poroshkovaya Metallurgiya, page 90, 1983; COD 1522382). The relaxed volume is 1.8% smaller."], "notes_on_the_results": {"notes": ["Relaxed Ti₂Ga: space group P6_3/mmc, 6 atoms in the primitive cell, 15.85 Å³ per atom, 5.78 g/cm³", "Neighbours: Ti1 has 8 Ti (2 at 2.71 and 6 at 2.93 Å) and 6 Ga at 2.93 Å. Ti2 has 5 Ga (3 at 2.60 and 2 at 2.71 Å) and 6 Ti at 2.93 Å. Ga has 11 Ti (3 at 2.60, 2 at 2.71 and 6 at 2.93 Å). The shortest Ga–Ga distance is 3.75 Å.", "Formation energy: −0.408 eV per atom, from ω-Ti (space group P6/mmm; rev-vdW-DF2 puts this form 11 meV per atom lower than hcp Ti) and α-Ga (space group Cmce).", "Magnetism: no moments. No lower state came from starting with parallel or opposed spins.", "Band gap (rev-vdW-DF2): none, so it is a metal. The density of states at the Fermi level, averaged over about 0.1 eV, is 1.26 per eV per atom."]}, "run_times": {"this_calculation": ["VASP, rev-vdW-DF2 single point, 10 runs: from 23 s (6 atoms, 288 k-points, light settings) to 4.1 min (12 atoms, 144 k-points, spin-polarised, light settings) on 16 vCPUs, summing to 12 min.", "The learned potential PET-OMat, finite-difference Hessian to precondition DFT's relaxation (6 atoms): 8 s on 4 vCPUs (Intel Xeon).", "VASP, rev-vdW-DF2 relaxation (6 atoms, 294 k-points, 3 steps): 1.8 min on 16 vCPUs (AMD EPYC).", "VASP, rev-vdW-DF2 single point with band energies (6 atoms, 648 k-points, bands at 114 k-points): 92 s on 16 vCPUs (AMD EPYC).", "Together these used 4.1 vCPU-hours."]}}